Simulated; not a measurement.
{"formula": "Sr2AmNbO6", "space_group": "P2_1/c", "property": "orbital make-up of the electronic states", "method": {"name": "r²SCAN, with Löwdin's projections of the states", "program": "our DFT code", "known_error": "In our tests on 61 crystals, our DFT code and VASP agreed within 0.05 eV on a centre and 1 point on a share nine times in ten, but another choice of orbitals often changes a share by 10 to 60% of itself, and typically moves a centre by 0.1 eV, or by 0.3 for an early metal's d and 0.7 for a metal's p."}, "notes": ["Our DFT code projects the states on free atoms' orbitals, made orthogonal by Löwdin's method, and our own script averages over energy, so counts and shares are approximate.", "A shell's centre is the mean energy of the middle 80% of its filled states, over all its element's atoms, and its marks are the means around their 10% and 90% points. Its count includes its share of the bonds, so a formally empty shell has one too.", "What a shell has below the lowest energy that is counted, as in the 2s bands of N, O and F, is left out, so its count can be short.", "Energies are from the valence-band top, and states are counted down to −12 eV. A shell may have gaps between its marks, so its centre is a mean and needn't be a level. Weight in a distant band can pull a mark far out, and the centre too.", "In reality the 5f states of Am are much changed by spin–orbit coupling and by correlation, which are left out, so their figures are only a rough guide.", "The shares of the highest filled and the lowest empty state are means over any states that are degenerate with them. Those within 0.3 eV can differ, since a flatter band nearby can outweigh that state.", "The rest of the states lies in shells that aren't named, such as most elements' outer s, or in no orbital, as between the atoms. Most metals' empty p shells aren't projected on, so their neighbours' counts and shares take in part of that weight.", "The empty d shell of Sr is projected on for the shares, and not for the counts.", "The d shells of Sr and Am are wide enough to take in part of the neighbours' states, so their weight in the filled states can be too high.", "The remaining notes are on the crystal's structure and ground state.", "Nearly all the compounds of Am from which the hull is built are copies of like elements' compounds, so a missing competing phase is likelier than usual.", "A partly filled 5f shell has several states in r²SCAN, and a calculation can end in one that is up to 0.1 eV per atom above the lowest, with another gap and another ranking of the magnetic orders. In our tests against measurement, r²SCAN bound trivalent americium too weakly, by about 0.8 eV for each Am atom, and tetravalent by 0.4. So it can make americium divalent where it really isn't.", "The ground state's moments on americium are the spins alone, without the orbital moments that spin–orbit coupling brings. In trivalent americium, the usual kind, the orbital moment cancels the spin, so americium may really have no moment.", "r²SCAN puts the filled 5f levels of americium too high and the empty ones too low, so the real gap may be much wider than r²SCAN's, as it was by 1.5 to 2 eV in our tests of three dioxides.", "The ground state's two gaps alone don't show whether spin–orbit coupling has inverted the bands.", "With spin–orbit coupling a gap in r²SCAN is usually too narrow, unless the bands are inverted, so it needn't be nearer the real one than the gap without.", "r²SCAN can choose the wrong magnetic order, or give one to a crystal that really has none."], "caution": "The crystal's structure or ground state is in some doubt; see the notes after the results.", "structure": {"cell": {"a": 5.875, "b": 5.987, "c": 10.15, "beta": 125.04}, "sites": [["Sr", "4e", 0.2594, 0.0425, 0.7484], ["Am", "2a", 0, 0, 0], ["Nb", "2d", 0.5, 0, 0.5], ["O", "4e", 0.1765, 0.0385, 0.2695], ["O", "4e", 0.271, 0.6909, 0.0436], ["O", "4e", 0.3714, 0.2285, 0.0567]], "relaxed_in": "r²SCAN", "starting_structure": "a guess, made by putting other elements into another crystal's structure, with its cell estimated from like compounds, by learned potentials and a fit to DFT's volumes"}, "values": {"filled_shells": {"Am 6d": {"electrons_per_atom": 1.3, "centre_eV": -4.66, "lower_mark_eV": -6.1, "upper_mark_eV": -3.3}, "Am 5f": {"electrons_per_atom": 6.2, "centre_eV": -0.86, "lower_mark_eV": -3.1, "upper_mark_eV": -0.2}, "Nb 4d": {"electrons_per_atom": 2.5, "centre_eV": -5.58, "lower_mark_eV": -6.1, "upper_mark_eV": -4.3}, "O 2p": {"electrons_per_atom": 5.0, "centre_eV": -4.06, "lower_mark_eV": -5.8, "upper_mark_eV": -2.8}}, "shares_within_0.3_eV_of_the_valence_band_top_percent": {"Am 5f": 83, "O 2p": 12, "Nb 4d": 2, "Sr 4d": 1, "the rest": 2}, "shares_within_0.3_eV_of_the_conduction_band_bottom_percent": {"Am 5f": 83, "O 2p": 9, "Nb 4d": 4, "Sr 4d": 1, "the rest": 2}, "shares_of_the_highest_filled_state_percent": {"Am 5f": 78, "O 2p": 19, "Sr 4d": 1, "the rest": 2}, "shares_of_the_lowest_empty_state_percent": {"Am 5f": 85, "Nb 4d": 7, "O 2p": 5, "the rest": 3}, "other_spins_edge_below_the_valence_band_top_eV": 2.56, "other_spins_edge_above_the_conduction_band_bottom_eV": 1.04, "top_and_bottom_have_opposite_spins": false}, "ground_state": {"method": "r²SCAN", "program": "our DFT code", "energy_above_hull_meV_per_atom": 10, "magnetic_order": "ferromagnetic", "kind_of_order_is_decided_in_this_method": false}, "notes_on_the_results": {"notes": ["The remaining notes are on the crystal's structure and ground state.", "The magnetic order is undecided, since the lowest states are too close to rank with confidence.", "The gap depends on the order: in r²SCAN and on the same k-points, another state, with opposed spins and no net moment, has a gap that is 0.07 eV wider."]}, "run_times": {"this_property": ["Our DFT code, r²SCAN single point with density of states, 2 runs (20 atoms, 100 k-points, 700-point k-mesh for the density of states, spin-polarised): 2.8 to 4.0 min each on 16 vCPUs (Intel Xeon).", "Of these, the runs added for the analysis of the shells (methods run: r²SCAN) used 63 vCPU-minutes.", "Of these, the runs added for the analysis of the band edges (methods run: r²SCAN) used 45 vCPU-minutes.", "A calculation may also rest on runs that weren't added for it."]}}